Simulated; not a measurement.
{"formula": "Ti3Cu4Al2", "space_group": "P-3m1", "property": "magnetic ground state among collinear orders", "method": {"name": "r²SCAN", "program": "dft", "known_error": "On metals with no moment on V to Ni or in an f shell in our tests, it told rightly whether a magnet has a net moment or is an antiferromagnet in 4 of 7, gave moments to 7 of 18 that have no magnetic order, and made weak magnets' moments several times too large. Its competing phases and elements may have used any of our builds. Put on one zero, their energies agreed within 0.13 meV per atom in nine of ten, but about one magnetic run in fifty ended in another state."}, "notes": ["The moments are spins alone, and a site's is that within a sphere whose radius is about 0.4 of its atom's shortest bond.", "A label such as Ti2 counts that element's sites, in the structure's order.", "r²SCAN can give a metal moments that are too large, or that the real one lacks, and can choose the wrong order."], "caution": "Some of these results are doubtful; see the notes after them.", "values": {"magnetic_order": "antiferromagnetic", "kind_of_order_is_decided_in_this_method": false, "net_moment_μB_per_formula_unit": 0.0, "site_moments_μB": {"Ti2": [0.72, -0.72], "Cu1": [0.05, -0.05]}, "list_of_orders": [{"order": "parallel spins", "energy_meV_per_magnetic_atom": 0}, {"order": "the ground state's order (spins opposed in none of the Ti2–Ti2 pairs at 2.75 Å and all at 7.16 Å)", "energy_meV_per_magnetic_atom": 1.4}, {"order": "spins opposed in 1/6 of the Ti2–Ti2 pairs at 2.75 Å and 5/6 at 7.16 Å", "energy_meV_per_magnetic_atom": 26}, {"order": "spins opposed in 1/3 of the Ti2–Ti2 pairs at 2.75 Å and 2/3 at 7.16 Å", "energy_meV_per_magnetic_atom": 51}]}, "structure": {"cell": {"a": 4.263, "c": 7.957}, "sites": [["Ti", "1a", 0, 0, 0], ["Ti", "2d", "1/3", "2/3", 0.4227], ["Cu", "2c", 0, 0, 0.3375], ["Cu", "2d", "1/3", "2/3", 0.0961], ["Al", "2d", "1/3", "2/3", 0.7782]], "relaxed_in": "r²SCAN", "starting_structure": "a calculated one from the Alexandria database"}, "ground_state": {"method": "r²SCAN", "program": "dft", "energy_above_hull_meV_per_atom": 27}, "notes_on_the_results": {"notes": ["By their coarse meshes of k-points, the list's energies can be several meV off.", "The magnetic order is undecided, since the lowest states are too close to rank with confidence. One of them has a net moment of 1.7 μB per formula unit, and the values are for another. Spins are parallel out to 6.63 Å, and opposed in all of the Ti2–Ti2 pairs at 7.16 Å and in none at 7.38 Å. The spins form (001) layers 1.2 to 6.7 Å apart, two up and two down.", "This is the lowest state found from ten collinear starts. The list's distances and energies, per magnetic atom, are from rougher runs with fewer k-points, on the structure relaxed from parallel spins. With the full k-points, and relaxed only where that promised a gain, this state lies 2.4 meV per magnetic atom below parallel spins. Relaxing this order promised next to no gain, so its structure is the one to which the parallel start relaxed. The list leaves out further states, from +54 up. The atoms that count as magnetic here are 2/3 of the Ti."]}}